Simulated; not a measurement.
{"formula": "W2RhIr", "space_group": "Pmmm", "property": "optical response and colour of a metal", "method": {"name": "r²SCAN", "program": "dft", "known_error": "In our tests on 21 metals, its reflectance near 633 nm missed the measured one by 4 percentage points in the median, but by 19 to 28 in copper, TiN and AuAl₂, and in an earlier test by 38 in VN."}, "notes": ["The spectrum is that of independent particles, without local fields or spin–orbit coupling. The free electrons' damping isn't calculated, but taken as 0.1 eV. The transitions between bands are smeared by 0.1 eV, and their lifetimes, which would smooth peaks and dips, are left out.", "A reflectance is a flat surface's at normal incidence, and the colour is that of its mirror reflection in daylight. They and ε are means over polarisations. The film is free-standing and has that mean ε, and the sunlight is AM1.5G. The sphere is far smaller than the wavelength, and a value for a range is a mean over photon energy. The dip is the lowest clear local minimum from 390 to 750 nm, and its place is only rough.", "The lowest plasmon is taken as the first energy at which ε₁ rises through zero with an ε₂ under 2, or under 5 if that zero is sharp. The strongest peak of energy loss can lie far higher. Over 8 eV ε₁ often grazes zero, so the plasmon can be many eV wide, and another zero could have counted. Its energy hasn't been tested against measurement."], "values": {"unscreened_plasma_energy_of_free_electrons_eV": 6.95, "least_unscreened_plasma_energy_over_polarisations_eV": 6.65, "polarisation_of_plasmon_and_onset": "none, as they are those of the mean ε", "lowest_plasmon_eV": 14.28, "interband_onset_eV": null, "reflectance_percent": {"450 nm": 59, "550 nm": 62, "633 nm": 59, "650 nm": 59}, "permittivity_at_633_nm": {"ε1": 7.5, "ε2": 35}, "dip_in_reflectance": {"wavelength_nm": 390, "reflectance_percent": 56}, "interband_ε2": {"0.5 eV": 17, "0.75 eV": 16, "1 eV": 24, "1.25 eV": 28, "1.5 eV": 33, "2 eV": 34, "3 eV": 23, "5 eV": 14}, "colour_CIELAB": {"L*": 83, "a*": -3, "b*": 1, "C*": 4}, "sunlight_absorbed_by_an_opaque_piece_percent": 37, "daylight_through_a_10_nm_film_percent": 11, "width_of_hyperbolic_range_eV": 0.0, "absorption_of_a_small_sphere_in_water_um2_per_um3": {"400 to 700 nm": 8.5, "700 to 1350 nm": 4.2}, "mean_interband_ε2_from_800_to_2500_nm": 23}, "structure": {"cell": {"a": 2.749, "b": 3.907, "c": 5.497}, "sites": [["W", "2q", 0, 0, 0.2506], ["Rh", "1f", 0.5, 0.5, 0], ["Ir", "1h", 0.5, 0.5, 0.5]], "relaxed_in": "r²SCAN", "starting_structure": "a calculated one from the Alexandria database"}, "ground_state": {"method": "r²SCAN", "program": "dft", "energy_above_hull_meV_per_atom": 19, "magnetic_order": "none"}, "notes_on_the_results": {"notes": ["The free electrons' plasma energy is 6.95 eV (7.2 along a, 6.6 along b and 6.9 along c). The mean ε₁ first rises through zero at 1.15 eV, but with an ε₂ of 30 that is too damped to count as a plasmon. The lowest zero that is sharp, or has little loss, is the plasmon at 14.28 eV.", "Up to 8 eV, the mean ε₂ of the transitions between bands has a local peak of 37 at 2.3 eV. It is already over 1 at 0.3 eV, the lowest energy that is looked at, so no onset is given. A clear window, in which it stays under 1 just above the plasmon, is looked for only where the plasmon lies under 5 eV.", "At 633 nm, depending on the polarisation, it reflects 62% along a, 53% along b and 62% along c, a contrast of 10 points by the unrounded values.", "The absorption of a small sphere of it in water has no strong, clear peak between 0.5 and 5 eV, but rises to 37 μm² per μm³ by 5 eV. The sphere's plasmon needs ε₁ near −3.5 and a small ε₂.", "From 2.29 eV to 3.58 eV, ε₁ is negative for one polarisation and positive for another, and that is the widest of several such stretches. But to count as hyperbolic it has to be larger in size than ε₂ in both, and no such range is 0.05 eV wide. Within that stretch it comes nearest at 2.87 eV, where ε is −4.8 + 24i along a, 4.2 + 21i along b and −3.5 + 25i along c."]}, "run_times": {"this_property": ["r²SCAN single point with independent-particle optics (4 atoms, 1,008 k-points, 504-point k-mesh for the optics, 71 bands, k·p interpolation between the k-points): 1.9 min on 4 vCPUs (Intel Xeon)."]}}